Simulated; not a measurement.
{"formula": "Ag2InGaSe4", "space_group": "I-4", "property": "Raman spectrum", "method": {"name": "harmonic modes at Γ, from force constants by displacements in r²SCAN+rVV10, and Born charges and Raman tensors by perturbation theory in r²SCAN, with Placzek's formula for a powder's areas at 532 nm and 300 K, off resonance", "program": "The DFT code, with our own scripts for the modes, their symmetries and their areas", "known_error": "In our tests on 40 insulators, half of 110 measured Raman lines were met within 1.4%, and nine in ten within 7%."}, "notes": ["Strongest means of largest area. Widths aren't calculated, and a narrow line may stand taller.", "Only a few kinds of bond are examined in naming a mode's motion, so it may also stretch others.", "The remaining notes are on the crystal's structure and ground state.", "r²SCAN+rVV10 puts Cu's and Ag's filled d levels too high, so such a compound's gap is typically 0.6 to 1.1 eV too narrow, and can close."], "caution": "Some of these results are doubtful; see the notes after them.", "structure": {"cell": {"a": 6.048, "c": 11.377}, "sites": [["Ag", "2a", 0, 0, 0], ["Ag", "2c", 0, 0.5, 0.25], ["In", "2b", 0, 0, 0.5], ["Ga", "2d", 0, 0.5, 0.75], ["Se", "8g", 0.2316, 0.2643, 0.6312]], "relaxed_in": "r²SCAN+rVV10", "starting_structure": "a calculated one from the Materials Project"}, "values": {"lines_allowed_by_symmetry": 15, "strongest_line_cm-1": null, "strongest_line_percent_of_area": null, "strongest_line_efficiency_1e-9_per_cm_per_sr": null, "total_efficiency_1e-9_per_cm_per_sr": null, "lines": [{"frequency_cm-1": 18, "symmetry": "E", "area_percent_of_strongest": null, "kinetic_energy_and_motion": "Ag 64%, Se 30%"}, {"frequency_cm-1": 48, "symmetry": "B", "area_percent_of_strongest": null, "kinetic_energy_and_motion": "Ag 46%, In 23%, Se 21%"}, {"frequency_cm-1": 53, "symmetry": "B", "area_percent_of_strongest": null, "kinetic_energy_and_motion": "Ag 75%"}, {"frequency_cm-1": 70, "symmetry": "E", "area_percent_of_strongest": null, "kinetic_energy_and_motion": "In 29%, Ag 27%, Se 27%"}, {"frequency_cm-1": 122, "symmetry": "E", "area_percent_of_strongest": null, "kinetic_energy_and_motion": "Ag 49%, Se 25%"}, {"frequency_cm-1": 141, "symmetry": "B", "area_percent_of_strongest": null, "kinetic_energy_and_motion": "Se 33%, Ag 28%, In 25%"}, {"frequency_cm-1": 149, "symmetry": "B", "area_percent_of_strongest": null, "kinetic_energy_and_motion": "Se 71%, Ag 19%"}, {"frequency_cm-1": 153, "symmetry": "A", "area_percent_of_strongest": null, "kinetic_energy_and_motion": "Se 100%"}, {"frequency_cm-1": 159, "symmetry": "E", "area_percent_of_strongest": null, "kinetic_energy_and_motion": "Se 69%, Ag 29%"}, {"frequency_cm-1": 171, "symmetry": "A", "area_percent_of_strongest": null, "kinetic_energy_and_motion": "Se 100%"}, {"frequency_cm-1": 200, "symmetry": "A", "area_percent_of_strongest": null, "kinetic_energy_and_motion": "Se 100%"}, {"frequency_cm-1": 208, "symmetry": "E", "area_percent_of_strongest": null, "kinetic_energy_and_motion": "Se 58%, In 37%"}, {"frequency_cm-1": 214, "symmetry": "B", "area_percent_of_strongest": null, "kinetic_energy_and_motion": "Se 67%, In 30%"}, {"frequency_cm-1": 236, "symmetry": "B", "area_percent_of_strongest": null, "kinetic_energy_and_motion": "Ga 50%, Se 50%; stretches Ga–Se"}, {"frequency_cm-1": 241, "symmetry": "E", "area_percent_of_strongest": null, "kinetic_energy_and_motion": "Ga 53%, Se 47%; stretches Ga–Se"}], "optical_modes_by_where_symmetry_allows_them": {"Raman": "3A", "Raman and infrared": "6B + 6E"}, "mean_electronic_permittivity": 8.01}, "ground_state": {"method": "r²SCAN+rVV10", "program": "dft", "energy_above_hull_meV_per_atom": 1, "magnetic_order": "none"}, "notes_on_the_results": {"notes": ["In r²SCAN+rVV10 the least direct gap is only 0.61 eV, under our limit of 0.7 eV, below which a response of third order depends strongly on the gap, and may not be converged. So the lines' areas are unsettled, and nothing that rests on them counts as a value.", "Its lines under 50 cm⁻¹ aren't counted among the strongest, in the shares or in the efficiencies. They lie close to the laser's own line, and their areas go nearly as the inverse square of an unsure frequency. As calculated, and in percent of the strongest line above 50 cm⁻¹, those areas are 8 at 18 and 9 at 48 cm⁻¹.", "By the unsettled areas, the line of largest area above 50 cm⁻¹, at 171 cm⁻¹ and of symmetry A, has an efficiency of 12473 × 10⁻⁹ per cm and steradian, and 71% of the area of all the transverse lines above 50 cm⁻¹. Together, they have 17549 × 10⁻⁹ per cm and steradian.", "In the vibration at 171 cm⁻¹, with the largest move of an atom taken as 0.1 Å, the first-order changes of length include +0.04 Å for Ga–Se (2.41 Å long), +0.07 Å for In–Se (2.60 Å long) and −0.06 Å for Ag–Se (2.63 to 2.65 Å long).", "For the three strongest lines above 50 cm⁻¹ by the unsettled areas, the sites with at least 15% of the kinetic energy are: Se (100%) in the A line at 171 cm⁻¹; Se (69%) and Ag1 (18%) in the E line at 159 cm⁻¹; Ag2 (31%), Se (25%) and Ag1 (18%) in the E line at 122 cm⁻¹. An element's sites are numbered in the structure's order.", "With a least direct gap of only 0.61 eV in r²SCAN+rVV10, the Raman strengths are rough, and in our test a gap of 1.2 eV gave ZnO the wrong strongest line. They grow fast as a gap narrows, so any error in the gap shows in them, and a laser of 2.33 eV that is near the real gap, or above it, gives other strengths, by resonance.", "The lowest frequency is too near zero to tell whether the crystal would distort, since for such a vibration a real one under 20 cm⁻¹ can't be told from an imaginary one.", "Polar modes are given at their transverse frequencies, with only the Raman area that is scattered within about 15 cm⁻¹ of those. Their longitudinal and oblique waves scatter at other frequencies, up to 256 cm⁻¹, and are left out of the lines, the total and the shares.", "A separate calculation of its harmonic spectrum, by frozen waves, found no imaginary mode at its own wavevectors."]}, "run_times": {"this_property": ["r²SCAN+rVV10 finite-difference Γ-point phonons with their ground state (8 atoms, 200 k-points): 2.6 min on 16 vCPUs (AMD EPYC).", "r²SCAN DFPT permittivity and Born charges with their ground state (8 atoms, 200 k-points, further k-points of its own for the field's response): 78 s on 16 vCPUs (AMD EPYC).", "r²SCAN DFPT Raman tensors and χ⁽²⁾ with their ground state (8 atoms, 4×4×4 k-mesh, 7×7×7 k-mesh for the density and further k-points of its own for the field's response): 13 min on 16 vCPUs (AMD EPYC).", "Together these used 4.5 vCPU-hours."]}}